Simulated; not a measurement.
{"formula": "YbCdPb", "space_group": "P-62m", "property": "band gap", "method": {"name": "HSE06, without phonons or spin–orbit coupling", "program": "dft", "known_error": "In our tests HSE06 closed several narrow gaps, of up to 0.3 eV, and an optical one of 0.75 eV. A zero can also be false where the real crystal has a lower symmetry."}, "notes": ["The remaining notes are on the crystal's structure and ground state.", "r²SCAN binds trivalent Yb too weakly, by about 0.6 eV for each Yb atom beyond its usual error, and divalent YbCl₂ by 0.4, in our tests against measurement. It also puts Yb's filled 4f levels too high, which narrows the gap of a compound of divalent Yb or closes it."], "caution": "The crystal's structure or ground state is in some doubt; see the notes after the results.", "values": {"band_gap_eV": 0.0, "band_gap_with_spin_orbit_eV": null}, "structure": {"cell": {"a": 7.746, "c": 4.688}, "sites": [["Yb", "3f", 0.423, 0, 0], ["Cd", "3g", 0.7504, 0, 0.5], ["Pb", "1a", 0, 0, 0], ["Pb", "2d", "1/3", "2/3", 0.5]], "relaxed_in": "r²SCAN", "starting_structure": "a calculated one from the Materials Project"}, "ground_state": {"method": "r²SCAN", "program": "dft", "energy_above_hull_meV_per_atom": 0, "band_gap_eV": 0.0, "band_gap_with_spin_orbit_eV": 0.0, "magnetic_order": "none"}, "notes_on_the_results": {"notes": ["HSE06 with spin–orbit coupling wasn't run, since so plain a metal would have no gap with it either.", "The remaining notes are on the crystal's structure and ground state.", "Spin–orbit coupling takes the ground state's density of states at the Fermi level from 0.32 to 0.73 per eV per atom. So large a change may come from a sharp peak, and is then unreliable."]}, "run_times": {"this_property": ["HSE06 single point with band energies (9 atoms, 96 k-points, bands at 6 k-points): 3.4 min on 16 vCPUs (AMD EPYC)."]}}